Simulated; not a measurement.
{"formula": "TlCdCl3", "space_group": "Pnma", "property": "spin–orbit splittings at the band edges", "method": {"name": "r²SCAN with spin–orbit coupling", "program": "dft", "known_error": "In our tests on 11 semiconductors with no atom heavier than tellurium, r²SCAN's split-off energies were typically 5% under the measured ones (in Carrier and Wei, arXiv:cond-mat/0403409), while its gaps are usually too narrow, and its spin splittings have had only one test against measurement (Sakano et al., arXiv:1205.3005)."}, "notes": ["The bands, and so the gap, were made self-consistent with spin–orbit coupling, with no atom moved.", "The crystal has an inversion, which with time reversal keeps every level twofold, so no band's spins are split.", "Coordinates of k are in the reciprocal axes of the conventional cell.", "The remaining notes are on the crystal's structure and ground state.", "Without spin–orbit coupling, the gap in r²SCAN+rVV10 of a halide of Tl or Pb is typically about 10% too narrow.", "With spin–orbit coupling a gap in r²SCAN+rVV10 is usually too narrow, so it needn't be nearer the real one than the gap without."], "structure": {"cell": {"a": 8.857, "b": 3.942, "c": 14.735}, "sites": [["Tl", "4c", 0.0702, 0.25, 0.176], ["Cd", "4c", 0.3323, 0.25, 0.9431], ["Cl", "4c", 0.2096, 0.25, 0.7876], ["Cl", "4c", 0.3341, 0.25, 0.5048], ["Cl", "4c", 0.4751, 0.25, 0.103]], "relaxed_in": "r²SCAN+rVV10", "starting_structure": "a calculated one from the Materials Project"}, "values": {"r²SCAN_gap_without_the_coupling_eV": 3.54, "r²SCAN_gap_with_the_coupling_eV": 3.26, "valence_top_at": "near k = (0.08, 0, 0)", "conduction_bottom_at": "near k = (0, 0.48, 0.04)", "valence_spin_splitting_meV": 0, "valence_spin_splitting_coefficient_α_eV_Å": 0, "conduction_spin_splitting_meV": 0, "conduction_spin_splitting_coefficient_α_eV_Å": 0}, "ground_state": {"method": "r²SCAN+rVV10", "program": "dft", "energy_above_hull_meV_per_atom": 0, "magnetic_order": "none"}, "notes_on_the_results": {"notes": ["Without the coupling, neither edge is a threefold level that lies clear of the other bands, so no split-off energy is given."]}, "run_times": {"this_property": ["r²SCAN single point, 2 runs (20 atoms): 19 s (20 k-points) and 37 s (84 k-points) on 4 vCPUs (AMD EPYC).", "r²SCAN single point with band energies, 6 runs (20 atoms, 20 k-points): from 9 s (bands at 18 k-points) to 15 s (bands at 45 k-points) on 16 vCPUs (AMD EPYC), summing to 67 s.", "r²SCAN+SOC single point with band energies (20 atoms, 20 k-points, with a search for the band edges over many further k-points): 26 s on 16 vCPUs (AMD EPYC).", "Together these used 29 vCPU-minutes."]}}